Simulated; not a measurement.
{"formula": "Mg2NiIr", "space_group": "P4/mmm", "property": "plasma frequency and Fermi velocity", "method": {"name": "r²SCAN", "program": "The DFT code and BoltzTraP2 26.3.1", "known_error": "In our tests on 28 metals, its plasma frequencies missed the measured ones by 13% in the median and were mostly too high, most of all in the magnets Fe and FeSn, at 1.7 and 2.6 times the measured."}, "notes": ["BoltzTraP2 interpolated the bands from 2880 irreducible k-points. The sums over the Fermi surface are at 300 K, without spin–orbit coupling, averaged over magnetic domains. The plasma frequency is Drude's, unscreened. All electrons are taken to have one mean free path λ, which isn't calculated. Correlations that make electrons heavier are left out.", "These are the figures of the magnetic order that is given, and can change much with that order."], "caution": "The crystal's structure or ground state is in some doubt; see the notes after the results.", "values": {"plasma_frequency_eV": 4.96, "rms_fermi_velocity_1e5_m_per_s": 6.02, "resistivity_times_mean_free_path_1e-16_ohm_m2": 13.0, "lowest_plasma_frequency_eV": 4.69, "highest_plasma_frequency_eV": 5.1, "resistivity_times_mean_free_path_along_best_axis_1e-16_ohm_m2": 12.9, "resistivity_times_mean_free_path_along_worst_axis_1e-16_ohm_m2": 13.0}, "structure": {"cell": {"a": 4.263, "c": 3.141}, "sites": [["Mg", "2e", 0, 0.5, 0.5], ["Ni", "1a", 0, 0, 0], ["Ir", "1c", 0.5, 0.5, 0]], "relaxed_in": "r²SCAN", "starting_structure": "a calculated one from the Alexandria database"}, "ground_state": {"method": "r²SCAN", "program": "dft", "energy_above_hull_meV_per_atom": 67, "magnetic_order": "antiferromagnetic", "kind_of_order_is_decided_in_this_method": false}, "notes_on_the_results": {"notes": ["The plasma frequency is 5.10 eV in the ab plane and 4.69 along c, with a root mean square of 4.96. On their own k-mesh, these sums have 0.37 states per eV and atom at the Fermi level.", "The resistivity times λ is 13.0 × 10⁻¹⁶ Ω m² in the ab plane and 12.9 along c, with a harmonic mean of 13.0.", "The remaining notes are on the crystal's structure and ground state.", "The magnetic order is undecided, since the lowest states are too close to rank with confidence. DFT often gives a metal weak moments that the real one lacks, so this one's may not be real."]}, "run_times": {"this_property": ["r²SCAN single point with band energies, 17 runs (16 atoms, 896 k-points, spin-polarised): from 53 s (bands at 381 k-points) to 5.2 min (bands at 411 k-points) on 16 vCPUs, summing to 29 min.", "BoltzTraP2, band interpolation and Boltzmann transport, 5 runs (16 atoms): from 11 s (26 bands, 72 irreducible k-points) to 62 s (28 bands, 2,880 irreducible k-points) on 4 vCPUs (Intel Xeon), summing to 1.9 min.", "Together these used 7.8 vCPU-hours."]}}